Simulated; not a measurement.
{"formula": "WMo3", "space_group": "Fm-3m", "property": "Raman spectrum", "method": {"name": "harmonic modes at Γ, from force constants by perturbation theory in r²SCAN", "program": "The DFT code, with our own scripts for the modes and their symmetries", "known_error": "In our tests on 8 metals, half of 23 measured Raman lines were met within 2.1%, but three were 13 to 15% off."}, "notes": ["The lines' areas aren't calculated.", "The k-points can move a metal's low modes far: in our tests a denser mesh raised one by half in one metal, and made a large imaginary one real in another.", "The values leave out spin–orbit coupling."], "caution": "Some of these results are doubtful; see the notes after them.", "structure": {"cell": {"a": 6.311}, "sites": [["W", "4a", 0, 0, 0], ["Mo", "4b", 0.5, 0.5, 0.5], ["Mo", "8c", 0.25, 0.25, 0.25]], "relaxed_in": "r²SCAN", "starting_structure": "a calculated one from the Open Quantum Materials Database"}, "values": {"lines_allowed_by_symmetry": 1, "strongest_line_cm-1": 230, "strongest_line_percent_of_area": null, "strongest_line_efficiency_1e-9_per_cm_per_sr": null, "total_efficiency_1e-9_per_cm_per_sr": null, "lines": [{"frequency_cm-1": 230, "symmetry": "T2g", "kinetic_energy_and_motion": "Mo 100%"}], "optical_modes_by_where_symmetry_allows_them": {"Raman": "T2g", "infrared": "2T1u"}}, "ground_state": {"method": "r²SCAN", "program": "dft", "energy_above_hull_meV_per_atom": 1, "magnetic_order": "none"}, "notes_on_the_results": {"notes": ["In r²SCAN the crystal has no gap, so any laser would be in resonance.", "A separate calculation of its harmonic spectrum, by frozen waves, found no imaginary mode at its own wavevectors."]}, "run_times": {"this_property": ["r²SCAN DFPT Γ-point phonons with their ground state (4 atoms, 15×15×15 k-mesh): 2.0 min on 16 vCPUs (AMD EPYC)."]}}